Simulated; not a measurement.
{"formula": "FeZrTe", "space_group": "F-43m", "property": "piezoelectric response", "method": {"name": "r²SCAN, from the Berry phases and stresses of strained cells, the Born charges and the vibrations at Γ, at 0 K", "program": "dft", "known_error": "In our tests of r²SCAN on three crystals like wurtzite, d₃₃ was 2 to 20% from the measured one, and a soft crystal's coefficients, or those whose electrons' and atoms' parts largely cancel, can be much further off."}, "notes": ["The coefficients are the independent ones of one domain, in Voigt's notation, with x along a and y in the plane of a and b. e is for a held strain, and d for a free crystal. Both change sign in the inverted crystal.", "The values leave out spin–orbit coupling.", "The remaining notes are on the crystal's structure and ground state.", "The gap in r²SCAN is typically 20 to 30% too narrow, by our tests.", "r²SCAN puts the magnetic metals Cr, Fe and Co too low in energy beside many of their compounds, so this crystal's energy above the hull may be too high."], "values": {"largest_longitudinal_e_C_per_m2": 0.63, "largest_longitudinal_d_pC_per_N": 4.9, "largest_shear_d_pC_per_N": 8.4, "size_of_hydrostatic_d_pC_per_N": 0.0, "largest_longitudinal_g_mV_m_per_N": 15.9, "largest_thickness_coupling_k2_percent": 0.6, "largest_shear_thickness_coupling_k2_percent": 1.5, "largest_clamped_film_e31f_C_per_m2": 0.72, "largest_harvesting_figure_GPa": 1.7, "e_C_per_m2": {"e14": 0.55}, "d_pC_per_N": {"d14": 8.4}, "elastic_constants_GPa": {"C11": 301, "C12": 71.1, "C44": 65.0}}, "structure": {"cell": {"a": 6.056}, "sites": [["Fe", "4a", 0, 0, 0], ["Zr", "4c", 0.25, 0.25, 0.25], ["Te", "4d", 0.75, 0.75, 0.75]], "relaxed_in": "r²SCAN", "starting_structure": "a calculated one from the Alexandria database"}, "ground_state": {"method": "r²SCAN", "program": "dft", "energy_above_hull_meV_per_atom": 250, "magnetic_order": "none"}, "notes_on_the_results": {"notes": ["The longitudinal e is largest in size along [111], at +0.63 C/m². Of that, +0.37 comes from the electrons with the atoms held, and +0.26 from the atoms' shifts, to which the vibration at 200 cm⁻¹ (53% Te, 36% Zr and 11% Fe, by kinetic energy) gives +0.23.", "A plate's most nearly longitudinal thickness vibration has a coupling k² of up to 0.6%, with the plate's normal along [111]. Along it, the static permittivity with the cell held is 34.0, and the stiffness against stretching is 234 GPa. A shear thickness vibration's k² is up to 1.5%, with the normal along [110]. Its motion is along (x, y, z) = (0.00, 0.00, 1.00), with an e of 0.55 C/m² in size and a stiffness at zero field of 65.0 GPa. The static permittivity along that normal is 34.0.", "In a film that its substrate holds in the plane, the transverse coefficient e₃₁,f, which is the charge on its faces for a stretch in the plane, is up to 0.72 C/m² in size, with the film's normal along (x, y, z) = (0.40, 0.40, 0.82). With that normal, e₃₁,f is −0.72 C/m² for a stretch along (x, y, z) = (0.71, −0.71, 0.00), against −0.20 for one across that. Of the −0.72, −0.42 comes from the electrons with the atoms held, and −0.30 from the atoms' shifts, to which the vibration at 200 cm⁻¹ (53% Te, 36% Zr and 11% Fe, by kinetic energy) gives −0.26. The harvesting figure e₃₁,f²/ε is up to 1.7 GPa, with the normal along (x, y, z) = (0.40, 0.40, 0.82), where the film's relative permittivity is 34.3.", "In size, the largest longitudinal d is 4.9 pC/N, along [111]. The largest voltage coefficient g of a plate with electrodes on its faces, which is d over the free crystal's permittivity, both along its normal, is 15.9 mV m/N, along [111]. The largest shear coefficient of any cut is 8.4 pC/N in size, with the field along [001], and the shear in the plane normal to the field. The crystal isn't polar, so an equal pressure on all sides gives no polarisation."]}, "run_times": {"this_property": ["r²SCAN DFPT Γ-point phonons, permittivity and Born charges with their ground state (3 atoms, 7×7×7 k-mesh, further k-points of its own for the field's response): 30 s on 4 vCPUs (Intel Xeon).", "r²SCAN single point with Berry-phase polarisation, 3 runs (3 atoms, 8×8×8 k-mesh): 8 to 15 s each on 4 vCPUs (Intel Xeon), summing to 37 s.", "Together these used 4.5 vCPU-minutes."]}}